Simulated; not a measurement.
{"material": "amorphous SiO₂/largely crystalline HfO₂ with an oxide layer of 50% Ba and 50% Ta", "family": "dipole layers between amorphous silica and largely crystalline hafnia", "design": {"dopant": "Ta", "codopant": "Ba", "share": 50}, "added_cations_1e14_per_cm2": {"Ba": 3.63, "Ta": 3.63}, "method": "Learned potentials made this structure. NEP89 quenched the two films, and PET-MAD relaxed them, and then, with every mass set to 25 u, melted the middle of the stack at 5000 K, held it at 3200 K for 4.5 ps, cooled it to 1400 K in 9 ps and then to 100 K, and relaxed it. r²SCAN at 500 eV (PAW, Γ point, dipole correction) then relaxed it for up to 12 steps, towards 0.12 eV/Å. Atoms tagged 0 stayed where the potentials put them, and those tagged 2 moved as one body. The undoped stacks' and crystalline oxides' values were calculated beforehand in the DFT code, with the same PAW files. A threshold shift is the vacuum step of a blank, which is the same stack with a layer of HfO₂, less this stack's.", "check_against_measurements": "This method missed its check: for six elements, differences between mean shifts were 0.32 V off, where 0.25 was allowed and predicting no change gives 0.44. That supports a large change's direction, and not its size. The other quantities are unchecked. No measured shift was compared for Ba.", "limits": "There is no silicon channel, gate metal or fixed charge, and the layer was put at the interface by hand. The potentials have no explicit long-range electrostatics. PET-MAD's energies favour large dipoles more than r²SCAN's do, so it probably exaggerates differences between layers. The slab's free faces can set its gap. The melt's height is fixed by an assumed volume for each oxide, which the added thickness mostly repeats.", "note": "This is one small glass. Its step scatters from glass to glass by 0.6 to 1.2 V, depending on the layer, so only the mean of many is a prediction. A state's shares are as the DFT code divides it among the atoms, and another division would give other shares.", "zero_of_the_shifts": "The blank only adds HfO₂ to HfO₂, which should shift nothing, yet its vacuum step lies 0.26 ± 0.05 V from that of the stack with no layer, for an unknown cause. So the zero of these shifts is unsure by about that much, and those from the blank were mostly more negative than the measured ones.", "threshold_shift_of_all_cells_V": {"mean": -0.731, "standard_error": 0.082, "cells": 128, "mean_from_the_stack_with_no_layer": -0.466}, "r2SCAN": {"vacuum_step_hafnia_less_silica_eV": 0.815, "slab_gap_eV": 3.051, "highest_filled_state_shares": {"Si": 0.0, "O": 0.94, "Hf": 0.05, "Ta": 0.0, "Ba": 0.0}, "lowest_empty_state_shares": {"Si": 0.03, "O": 0.35, "Hf": 0.01, "Ta": 0.6, "Ba": 0.01}, "threshold_shift_V": -2.897, "largest_force_left_eV_per_angstrom": 0.091, "dopants": {"Ba": {"effective_coordination_number": 4.97, "oxygen_bond_angstrom": 2.639, "share_of_its_oxygens_on_Si": 0.61, "share_of_its_oxygens_on_Hf": 0.33}, "Ta": {"effective_coordination_number": 5.21, "oxygen_bond_angstrom": 1.944, "share_of_its_oxygens_on_Si": 0.33, "share_of_its_oxygens_on_Hf": 0.39}}, "Si_O_Si_bridges": 41, "oxygens_on_one_Si": 13, "O_O_bonds": 0}, "structure_from_the_learned_potentials": {"cell_angstrom": [10.5, 10.5, 30.0], "elements": "Si Si Si O O Si O Si O O O O O Si O Si O Si O O O Si O O Si O O O O O Si Si Si O Si Si O Si O O O O Si O Si O O O O O Si Si O O O Si Si O O O Si O O Si O O O O O O O O Hf O O O Hf O O O O O O O O O O O Hf Hf O O O O Hf O Hf Hf Hf Hf Hf O O O O Hf O Hf O Hf Hf O O O O Hf O O Hf O Hf Hf Hf O O Hf Hf O Hf Hf O O O O Hf O O O O O O O O O O O O O O O O O Ta Ta O O Ba Ba O O O Ba Ba Ta O Ta", "tags": "1000001001111010101000100000111111001100000110100011111111101111011010001222122122122221111112211121212112121222112111222112211122122121112212211111111111111111111111", "positions_angstrom": [[3.388, 4.842, 11.442], [4.351, 6.326, 9.023], [2.448, 8.462, 8.175], [2.838, 4.144, 6.334], [7.627, 9.33, 5.477], [5.653, 1.527, 7.924], [5.257, 0.653, 9.212], [7.677, 0.293, 6.171], [6.146, 0.677, 6.604], [10.04, 5.009, 13.47], [4.876, 5.101, 14.026], [3.684, 6.123, 10.499], [0.528, 7.521, 13.381], [7.079, 5.138, 6.277], [2.283, 0.2, 18.855], [1.261, 4.443, 6.584], [2.258, 3.726, 10.592], [0.442, 7.311, 6.525], [6.962, 8.742, 11.357], [1.574, 8.473, 6.791], [0.241, 3.421, 5.783], [9.214, 2.897, 6.099], [7.282, 4.606, 12.835], [8.537, 1.519, 5.44], [8.112, 7.9, 6.107], [5.745, 7.101, 8.865], [7.882, 7.853, 7.728], [10.353, 6.924, 7.976], [10.081, 3.744, 10.254], [8.42, 7.25, 12.807], [0.185, 7.393, 9.544], [8.206, 7.67, 11.277], [5.745, 4.055, 13.091], [0.759, 6.032, 10.267], [7.291, 6.694, 8.717], [4.309, 4.074, 7.013], [5.046, 7.43, 12.804], [4.588, 6.701, 14.214], [3.362, 9.729, 8.522], [4.557, 2.524, 7.325], [8.149, 4.062, 5.715], [8.451, 0.153, 7.589], [8.473, 1.536, 8.457], [9.594, 8.145, 10.504], [4.0, 10.41, 9.857], [7.405, 5.312, 7.869], [1.413, 8.433, 9.437], [3.285, 7.091, 8.089], [7.002, 2.208, 8.527], [9.685, 7.836, 5.672], [5.525, 8.887, 12.202], [8.739, 4.044, 13.395], [7.831, 6.475, 10.215], [1.705, 4.717, 15.552], [9.02, 2.738, 12.346], [9.763, 2.349, 10.973], [2.667, 10.371, 17.253], [8.938, 1.357, 10.008], [3.91, 1.008, 17.147], [4.376, 4.826, 8.447], [2.215, 2.036, 11.41], [4.781, 4.088, 11.707], [3.007, 1.069, 10.404], [0.887, 4.51, 9.78], [0.984, 4.418, 8.204], [4.407, 9.378, 11.045], [5.588, 9.896, 13.423], [9.368, 2.627, 7.697], [0.659, 1.606, 11.267], [7.318, 6.586, 5.542], [1.026, 5.926, 5.946], [5.529, 4.662, 6.087], [1.202, 9.801, 20.41], [3.863, 6.404, 22.737], [6.35, 1.158, 24.496], [3.863, 9.904, 22.739], [6.673, 2.925, 20.383], [6.393, 6.405, 22.539], [1.146, 6.4, 22.56], [5.213, 4.618, 20.935], [6.35, 4.656, 24.494], [3.551, 1.15, 24.557], [7.779, 1.114, 20.706], [8.79, 8.152, 24.56], [1.105, 4.651, 24.517], [6.35, 8.161, 24.49], [9.12, 2.897, 22.745], [10.414, 2.411, 18.794], [6.57, 9.803, 20.417], [4.149, 7.944, 18.971], [5.254, 8.007, 20.783], [2.524, 8.316, 20.348], [7.408, 1.464, 16.192], [6.392, 9.911, 22.535], [2.402, 6.402, 24.14], [1.801, 4.155, 18.438], [1.379, 6.418, 20.399], [0.563, 5.218, 17.28], [10.238, 1.149, 23.04], [9.168, 1.004, 19.266], [7.643, 9.902, 24.124], [10.477, 8.115, 20.883], [1.147, 9.902, 22.559], [5.157, 2.989, 18.88], [2.528, 4.853, 20.928], [2.402, 2.9, 24.14], [7.724, 4.574, 20.504], [10.235, 4.649, 23.042], [7.884, 9.776, 18.8], [7.643, 6.402, 24.127], [2.402, 9.902, 24.14], [9.119, 9.9, 22.743], [5.346, 5.914, 18.771], [5.28, 1.175, 20.915], [6.395, 2.9, 22.537], [0.989, 3.142, 20.287], [1.769, 0.172, 15.978], [7.785, 2.507, 18.557], [7.643, 2.899, 24.126], [3.55, 8.152, 24.556], [4.981, 4.654, 23.021], [4.124, 1.297, 19.233], [6.672, 6.212, 20.411], [1.147, 2.896, 22.558], [3.866, 2.903, 22.741], [9.143, 8.085, 19.229], [3.742, 4.529, 19.429], [0.194, 6.687, 15.671], [4.98, 8.155, 23.018], [4.982, 1.154, 23.02], [2.88, 2.496, 20.128], [1.106, 8.153, 24.517], [8.789, 4.649, 24.558], [7.909, 6.554, 18.494], [10.236, 8.152, 23.042], [0.009, 4.803, 20.879], [0.105, 1.104, 20.901], [7.786, 8.009, 20.683], [1.106, 1.153, 24.517], [8.792, 1.148, 24.559], [5.902, 8.025, 17.814], [9.12, 6.401, 22.748], [3.549, 4.653, 24.555], [10.336, 9.764, 18.934], [2.654, 2.02, 12.901], [3.303, 8.883, 17.302], [5.384, 7.096, 15.54], [2.981, 7.005, 14.39], [6.49, 4.512, 16.664], [5.695, 2.628, 13.754], [9.294, 9.342, 14.645], [9.44, 4.216, 17.022], [9.31, 7.564, 14.502], [7.849, 3.194, 16.737], [2.891, 6.358, 18.877], [2.404, 5.128, 12.665], [3.495, 2.79, 15.244], [1.947, 9.632, 13.8], [0.149, 6.666, 18.673], [5.031, 9.96, 19.121], [7.989, 7.021, 15.797], [5.864, 9.911, 16.322], [7.664, 0.895, 13.711], [1.321, 5.907, 14.107], [8.459, 3.311, 14.779], [6.608, 6.461, 17.067]]}, "structure_after_r2SCAN": {"cell_angstrom": [10.5, 10.5, 30.0], "elements": "Si Si Si O O Si O Si O O O O O Si O Si O Si O O O Si O O Si O O O O O Si Si Si O Si Si O Si O O O O Si O Si O O O O O Si Si O O O Si Si O O O Si O O Si O O O O O O O O Hf O O O Hf O O O O O O O O O O O Hf Hf O O O O Hf O Hf Hf Hf Hf Hf O O O O Hf O Hf O Hf Hf O O O O Hf O O Hf O Hf Hf Hf O O Hf Hf O Hf Hf O O O O Hf O O O O O O O O O O O O O O O O O Ta Ta O O Ba Ba O O O Ba Ba Ta O Ta", "tags": "1000001001111010101000100000111111001100000110100011111111101111011010001222122122122221111112211121212112121222112111222112211122122121112212211111111111111111111111", "positions_angstrom": [[3.446, 4.806, 11.383], [4.351, 6.326, 9.023], [2.448, 8.462, 8.175], [2.838, 4.144, 6.334], [7.627, 9.33, 5.477], [5.653, 1.527, 7.924], [5.3, 0.615, 9.186], [7.677, 0.293, 6.171], [6.146, 0.677, 6.604], [10.114, 5.058, 13.279], [4.959, 5.129, 13.844], [3.685, 6.132, 10.488], [0.61, 7.58, 13.236], [7.079, 5.138, 6.277], [2.417, 0.29, 18.683], [1.261, 4.443, 6.584], [2.287, 3.721, 10.522], [0.442, 7.311, 6.525], [6.993, 8.807, 11.237], [1.574, 8.473, 6.791], [0.241, 3.421, 5.783], [9.214, 2.897, 6.099], [7.357, 4.623, 12.642], [8.537, 1.519, 5.44], [8.112, 7.9, 6.107], [5.745, 7.101, 8.865], [7.882, 7.853, 7.728], [10.353, 6.924, 7.976], [10.106, 3.732, 10.208], [8.45, 7.339, 12.752], [0.191, 7.398, 9.538], [8.218, 7.722, 11.227], [5.831, 4.064, 12.943], [0.757, 6.039, 10.263], [7.291, 6.694, 8.717], [4.309, 4.074, 7.013], [5.162, 7.454, 12.681], [4.68, 6.722, 14.076], [3.362, 9.729, 8.522], [4.557, 2.524, 7.325], [8.149, 4.062, 5.715], [8.451, 0.153, 7.589], [8.473, 1.536, 8.457], [9.592, 8.187, 10.435], [4.021, 10.418, 9.833], [7.405, 5.312, 7.869], [1.422, 8.429, 9.431], [3.285, 7.091, 8.089], [7.002, 2.208, 8.527], [9.685, 7.836, 5.672], [5.587, 8.932, 12.132], [8.811, 4.1, 13.257], [7.85, 6.49, 10.201], [1.76, 4.785, 15.396], [9.098, 2.732, 12.293], [9.813, 2.334, 10.924], [2.778, 10.463, 17.087], [8.964, 1.336, 9.986], [4.039, 1.071, 16.952], [4.376, 4.826, 8.447], [2.254, 2.037, 11.339], [4.854, 4.061, 11.556], [3.045, 1.116, 10.295], [0.907, 4.521, 9.778], [0.984, 4.418, 8.204], [4.415, 9.404, 11.024], [5.661, 9.933, 13.352], [9.368, 2.627, 7.697], [0.71, 1.588, 11.182], [7.318, 6.586, 5.542], [1.026, 5.926, 5.946], [5.529, 4.662, 6.087], [1.318, 9.882, 20.22], [3.998, 6.487, 22.536], [6.485, 1.241, 24.295], [3.998, 9.987, 22.538], [6.806, 3.018, 20.207], [6.527, 6.488, 22.338], [1.28, 6.483, 22.36], [5.344, 4.698, 20.731], [6.484, 4.739, 24.293], [3.686, 1.234, 24.356], [7.914, 1.19, 20.51], [8.925, 8.235, 24.359], [1.24, 4.734, 24.316], [6.485, 8.244, 24.288], [9.254, 2.98, 22.544], [10.552, 2.485, 18.574], [6.704, 9.894, 20.22], [4.242, 8.031, 18.795], [5.376, 8.08, 20.573], [2.645, 8.408, 20.146], [7.568, 1.543, 16.077], [6.527, 9.994, 22.334], [2.537, 6.485, 23.939], [1.936, 4.223, 18.226], [1.505, 6.491, 20.22], [0.673, 5.294, 17.14], [10.372, 1.232, 22.839], [9.302, 1.089, 19.064], [7.778, 9.986, 23.923], [10.6, 8.208, 20.684], [1.282, 9.986, 22.358], [5.292, 3.066, 18.66], [2.644, 4.921, 20.739], [2.536, 2.983, 23.939], [7.852, 4.672, 20.337], [10.369, 4.732, 22.841], [7.998, 9.863, 18.588], [7.778, 6.485, 23.926], [2.536, 9.985, 23.94], [9.254, 9.983, 22.542], [5.481, 5.961, 18.565], [5.41, 1.266, 20.708], [6.529, 2.984, 22.336], [1.118, 3.206, 20.101], [1.837, 0.314, 15.854], [7.924, 2.633, 18.416], [7.777, 2.982, 23.925], [3.685, 8.235, 24.355], [5.116, 4.737, 22.82], [4.264, 1.392, 19.042], [6.802, 6.299, 20.233], [1.282, 2.979, 22.357], [4.0, 2.986, 22.54], [9.274, 8.179, 19.039], [3.867, 4.596, 19.249], [0.29, 6.779, 15.524], [5.115, 8.238, 22.817], [5.117, 1.237, 22.819], [3.017, 2.594, 19.916], [1.241, 8.236, 24.316], [8.924, 4.732, 24.357], [8.035, 6.635, 18.311], [10.37, 8.235, 22.841], [0.142, 4.881, 20.651], [0.234, 1.19, 20.691], [7.911, 8.105, 20.48], [1.241, 1.236, 24.316], [8.927, 1.231, 24.358], [6.001, 8.091, 17.666], [9.255, 6.484, 22.547], [3.684, 4.736, 24.354], [10.471, 9.846, 18.727], [2.722, 2.008, 12.814], [3.394, 8.964, 17.099], [5.464, 7.115, 15.402], [3.071, 7.02, 14.211], [6.584, 4.582, 16.478], [5.776, 2.652, 13.629], [9.487, 9.482, 14.506], [9.528, 4.344, 16.862], [9.412, 7.7, 14.409], [7.96, 3.295, 16.606], [3.02, 6.424, 18.693], [2.459, 5.048, 12.596], [3.542, 2.863, 15.144], [2.054, 9.67, 13.752], [0.28, 6.766, 18.494], [5.151, 10.043, 18.927], [8.077, 7.211, 15.675], [6.034, 9.994, 16.244], [7.764, 0.94, 13.654], [1.378, 5.959, 13.956], [8.524, 3.413, 14.651], [6.698, 6.521, 16.942]]}, "run_times": ["melt and quench of 2 cells with the learned potential PET-MAD, 64 runs (166 atoms): 1,967 to 9,373 s each on 4 vCPUs (AMD EPYC, Intel Xeon).", "r²SCAN relaxation, 128 runs (166 atoms): 128 to 1,095 s each on 16 vCPUs (AMD EPYC, Intel Xeon).", "HSE06 single point, 4 runs (166 atoms): 546 to 1,048 s each on 16 vCPUs (AMD EPYC, Intel Xeon)."]}